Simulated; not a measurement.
{"material": "amorphous SiO₂/largely crystalline HfO₂ with an oxide layer of 75% Rb and 25% Ta", "family": "dipole layers between amorphous silica and largely crystalline hafnia", "design": {"dopant": "Ta", "codopant": "Rb", "share": 75}, "added_cations_1e14_per_cm2": {"Rb": 5.44, "Ta": 1.81}, "method": "Learned potentials made this structure. NEP89 quenched the two films, and PET-MAD relaxed them, and then, with every mass set to 25 u, melted the middle of the stack at 5000 K, held it at 3200 K for 4.5 ps, cooled it to 1400 K in 9 ps and then to 100 K, and relaxed it. r²SCAN at 500 eV (PAW, Γ point, dipole correction) then relaxed it for up to 12 steps, towards 0.12 eV/Å. Atoms tagged 0 stayed where the potentials put them, and those tagged 2 moved as one body. The undoped stacks' and crystalline oxides' values were calculated beforehand in the DFT code, with the same PAW files. A threshold shift is the vacuum step of a blank, which is the same stack with a layer of HfO₂, less this stack's.", "check_against_measurements": "This method missed its check: for six elements, differences between mean shifts were 0.32 V off, where 0.25 was allowed and predicting no change gives 0.44. That supports a large change's direction, and not its size. The other quantities are unchecked. No measured shift was compared for Rb.", "limits": "There is no silicon channel, gate metal or fixed charge, and the layer was put at the interface by hand. The potentials have no explicit long-range electrostatics. PET-MAD's energies favour large dipoles more than r²SCAN's do, so it probably exaggerates differences between layers. The slab's free faces can set its gap. The melt's height is fixed by an assumed volume for each oxide, which the added thickness mostly repeats.", "note": "This is one small glass. Its step scatters from glass to glass by 0.6 to 1.2 V, depending on the layer, so only the mean of many is a prediction. A state's shares are as the DFT code divides it among the atoms, and another division would give other shares.", "zero_of_the_shifts": "The blank only adds HfO₂ to HfO₂, which should shift nothing, yet its vacuum step lies 0.26 ± 0.05 V from that of the stack with no layer, for an unknown cause. So the zero of these shifts is unsure by about that much, and those from the blank were mostly more negative than the measured ones.", "threshold_shift_of_all_cells_V": {"mean": -1.514, "standard_error": 0.102, "cells": 122, "mean_from_the_stack_with_no_layer": -1.242}, "r2SCAN": {"vacuum_step_hafnia_less_silica_eV": -0.931, "slab_gap_eV": 3.61, "highest_filled_state_shares": {"O": 0.92, "Si": 0.05, "Hf": 0.0, "Rb": 0.02, "Ta": 0.0}, "lowest_empty_state_shares": {"O": 0.31, "Si": 0.02, "Hf": 0.02, "Rb": 0.01, "Ta": 0.64}, "threshold_shift_V": -0.661, "largest_force_left_eV_per_angstrom": 1.213, "dopants": {"Rb": {"effective_coordination_number": 4.91, "oxygen_bond_angstrom": 2.883, "share_of_its_oxygens_on_Si": 0.5, "share_of_its_oxygens_on_Hf": 0.53}, "Ta": {"effective_coordination_number": 4.7, "oxygen_bond_angstrom": 1.922, "share_of_its_oxygens_on_Si": 0.67, "share_of_its_oxygens_on_Hf": 0.11}}, "Si_O_Si_bridges": 43, "oxygens_on_one_Si": 10, "O_O_bonds": 0}, "structure_from_the_learned_potentials": {"cell_angstrom": [10.5, 10.5, 30.0], "elements": "O O O Si O O Si O O Si Si Si O O Si Si O Si O Si O Si Si Si O O Si O Si O O O Si Si O O Si O O Si O O Si O O O O O O O O O O Si O Si Si O O Si O O O O O O O O Si O O O O O O O Hf Hf Hf Hf Hf Hf O Hf O Hf O O O O Hf O Hf O O O Hf O O Hf O O O O O O Hf Hf O O O O Hf Hf O O O O O O O O O O Hf O O O O O Hf Hf Hf Hf O Hf O Hf O O O O O Hf Rb O Rb Rb O O Rb O O O Ta O Rb Rb Ta O", "tags": "1001000010000011101111011111001000101000010000101111001100011000011101012112222121111112122211222211221111112121212121112122212122112222121212211111111111111111", "positions_angstrom": [[1.16, 0.116, 13.028], [1.394, 6.51, 7.701], [8.62, 4.161, 5.443], [0.596, 6.65, 11.385], [8.257, 10.079, 8.983], [5.277, 7.773, 5.915], [3.845, 8.242, 6.483], [9.301, 0.424, 6.881], [5.182, 8.294, 10.463], [4.896, 7.31, 9.194], [1.675, 0.043, 9.069], [8.517, 4.153, 8.571], [9.757, 8.275, 7.615], [2.667, 0.768, 8.032], [8.503, 10.09, 10.6], [7.077, 2.34, 11.282], [4.195, 0.648, 14.983], [6.628, 7.547, 6.769], [4.316, 5.947, 9.871], [0.713, 0.78, 11.559], [4.094, 2.157, 10.227], [7.828, 7.76, 12.547], [4.367, 3.67, 6.486], [4.976, 8.174, 12.069], [5.758, 2.326, 12.259], [10.068, 5.424, 11.872], [8.546, 5.004, 11.477], [0.682, 8.762, 18.358], [2.022, 5.938, 6.318], [6.277, 7.185, 8.336], [8.03, 8.654, 11.204], [3.202, 4.806, 6.352], [3.911, 0.792, 7.021], [8.727, 9.536, 7.532], [6.548, 2.668, 9.783], [3.847, 7.892, 8.087], [0.818, 7.545, 17.212], [3.892, 2.138, 6.063], [4.679, 3.568, 8.075], [0.535, 7.675, 8.421], [0.061, 2.708, 6.612], [8.039, 3.504, 11.933], [7.195, 4.681, 6.114], [7.486, 8.92, 6.701], [1.434, 8.998, 8.665], [0.747, 5.16, 5.601], [8.868, 7.999, 13.726], [3.81, 9.864, 6.24], [0.116, 7.133, 9.907], [10.006, 10.241, 11.109], [6.301, 8.187, 13.021], [3.205, 1.828, 12.735], [7.202, 4.192, 7.651], [10.064, 4.243, 6.263], [7.641, 6.159, 12.181], [3.604, 5.685, 11.312], [5.148, 2.332, 9.004], [7.341, 6.294, 6.052], [0.371, 0.977, 8.868], [4.204, 2.61, 11.777], [1.995, 0.226, 10.628], [2.702, 7.331, 5.729], [9.688, 4.899, 7.714], [8.979, 2.593, 8.688], [5.714, 4.137, 5.636], [2.012, 5.846, 11.228], [3.926, 4.215, 11.895], [8.318, 5.011, 9.897], [9.943, 1.676, 7.736], [4.189, 6.782, 12.372], [5.21, 1.019, 8.017], [4.172, 9.469, 12.551], [9.887, 0.778, 24.557], [1.046, 1.429, 19.07], [8.283, 1.709, 18.807], [1.138, 3.171, 22.541], [2.89, 4.588, 23.022], [1.138, 1.926, 24.129], [8.144, 7.17, 24.132], [9.793, 5.669, 19.283], [6.39, 4.589, 23.022], [8.155, 3.018, 20.412], [2.889, 9.162, 20.74], [8.039, 8.3, 20.363], [2.189, 9.303, 14.734], [5.106, 3.556, 17.059], [8.168, 4.452, 18.97], [8.149, 8.42, 22.549], [3.277, 4.218, 16.863], [1.14, 5.699, 22.742], [9.891, 9.834, 23.035], [1.141, 8.42, 22.549], [1.01, 3.011, 20.33], [7.971, 6.931, 18.801], [9.894, 8.467, 24.511], [2.889, 8.469, 24.505], [8.139, 1.923, 24.127], [2.887, 3.221, 24.497], [5.918, 1.746, 17.321], [6.388, 5.684, 19.202], [9.888, 3.219, 24.502], [4.638, 0.45, 22.738], [9.925, 4.335, 20.909], [6.353, 7.132, 20.667], [6.357, 9.667, 20.888], [1.65, 6.503, 19.851], [4.769, 8.411, 20.236], [2.798, 5.363, 18.575], [4.641, 5.703, 22.734], [4.818, 4.112, 18.917], [6.387, 3.22, 24.493], [2.871, 3.899, 20.707], [2.887, 9.837, 23.031], [6.32, 0.573, 18.997], [2.894, 6.026, 24.55], [6.527, 1.848, 20.63], [8.141, 0.447, 22.743], [9.76, 7.155, 20.62], [9.797, 1.835, 20.85], [8.118, 9.734, 18.919], [2.889, 0.78, 24.553], [9.676, 10.301, 14.767], [1.137, 0.448, 22.744], [4.636, 3.176, 22.538], [6.389, 9.838, 23.03], [4.363, 1.282, 19.536], [6.391, 6.026, 24.549], [2.282, 6.861, 17.243], [8.145, 3.171, 22.541], [8.142, 5.7, 22.738], [9.791, 0.513, 19.355], [4.741, 2.878, 20.517], [4.638, 1.926, 24.123], [4.642, 7.173, 24.128], [9.89, 6.024, 24.554], [9.891, 4.586, 23.026], [9.952, 9.641, 20.854], [1.141, 7.171, 24.133], [6.404, 4.391, 20.877], [6.392, 8.468, 24.502], [5.271, 9.339, 18.545], [4.64, 8.425, 22.546], [6.387, 0.78, 24.551], [1.082, 8.262, 20.41], [8.686, 5.209, 15.596], [0.314, 7.998, 15.727], [1.319, 3.776, 13.497], [6.991, 0.708, 14.365], [0.376, 2.287, 11.64], [6.227, 5.152, 16.987], [4.541, 7.56, 16.053], [7.666, 0.832, 11.302], [4.427, 6.635, 19.094], [0.716, 7.777, 12.512], [0.246, 9.032, 14.103], [0.935, 4.294, 18.791], [8.139, 8.538, 16.548], [2.901, 0.207, 17.489], [3.134, 0.054, 13.668], [10.228, 6.379, 17.475]]}, "structure_after_r2SCAN": {"cell_angstrom": [10.5, 10.5, 30.0], "elements": "O O O Si O O Si O O Si Si Si O O Si Si O Si O Si O Si Si Si O O Si O Si O O O Si Si O O Si O O Si O O Si O O O O O O O O O O Si O Si Si O O Si O O O O O O O O Si O O O O O O O Hf Hf Hf Hf Hf Hf O Hf O Hf O O O O Hf O Hf O O O Hf O O Hf O O O O O O Hf Hf O O O O Hf Hf O O O O O O O O O O Hf O O O O O Hf Hf Hf Hf O Hf O Hf O O O O O Hf Rb O Rb Rb O O Rb O O O Ta O Rb Rb Ta O", "tags": "1001000010000011101111011111001000101000010000101111001100011000011101012112222121111112122211222211221111112121212121112122212122112222121212211111111111111111", "positions_angstrom": [[0.878, 0.13, 13.059], [1.394, 6.51, 7.701], [8.62, 4.161, 5.443], [0.504, 6.536, 11.303], [8.257, 10.079, 8.983], [5.277, 7.773, 5.915], [3.845, 8.242, 6.483], [9.301, 0.424, 6.881], [5.069, 8.304, 10.452], [4.896, 7.31, 9.194], [1.675, 0.043, 9.069], [8.517, 4.153, 8.571], [9.757, 8.275, 7.615], [2.667, 0.768, 8.032], [8.378, 10.012, 10.59], [6.983, 2.244, 11.327], [3.663, 0.66, 14.93], [6.628, 7.547, 6.769], [4.281, 5.934, 9.828], [0.521, 0.748, 11.544], [4.06, 2.107, 10.182], [7.649, 7.638, 12.367], [4.367, 3.67, 6.486], [4.796, 8.112, 12.032], [5.653, 2.255, 12.279], [9.978, 5.335, 11.827], [8.466, 4.893, 11.473], [-0.097, 7.508, 17.902], [2.022, 5.938, 6.318], [6.277, 7.185, 8.336], [7.86, 8.536, 11.036], [3.202, 4.806, 6.352], [3.911, 0.792, 7.021], [8.727, 9.536, 7.532], [6.528, 2.622, 9.808], [3.847, 7.892, 8.087], [0.147, 6.36, 16.733], [3.892, 2.138, 6.063], [4.679, 3.568, 8.075], [0.535, 7.675, 8.421], [0.061, 2.708, 6.612], [7.964, 3.41, 11.939], [7.195, 4.681, 6.114], [7.486, 8.92, 6.701], [1.434, 8.998, 8.665], [0.747, 5.16, 5.601], [8.681, 8.003, 13.496], [3.81, 9.864, 6.24], [0.046, 7.06, 9.837], [9.871, 10.152, 11.111], [6.157, 8.047, 12.915], [3.072, 1.759, 12.657], [7.202, 4.192, 7.651], [10.064, 4.243, 6.263], [7.5, 6.038, 12.106], [3.508, 5.606, 11.228], [5.148, 2.332, 9.004], [7.341, 6.294, 6.052], [0.371, 0.977, 8.868], [4.11, 2.534, 11.746], [1.862, 0.177, 10.667], [2.702, 7.331, 5.729], [9.688, 4.899, 7.714], [8.979, 2.593, 8.688], [5.714, 4.137, 5.636], [1.919, 5.745, 11.129], [3.858, 4.153, 11.826], [8.243, 4.964, 9.894], [9.943, 1.676, 7.736], [4.031, 6.712, 12.311], [5.21, 1.019, 8.017], [4.019, 9.387, 12.568], [9.033, -0.695, 23.945], [0.239, 0.07, 18.488], [7.573, 0.374, 18.115], [0.284, 1.698, 21.929], [2.036, 3.115, 22.41], [0.284, 0.453, 23.517], [7.29, 5.697, 23.52], [9.033, 4.35, 18.645], [5.536, 3.116, 22.41], [7.352, 1.614, 19.773], [2.046, 7.716, 20.159], [7.202, 6.905, 19.736], [1.969, 9.019, 14.538], [4.209, 2.18, 16.386], [7.389, 3.083, 18.344], [7.295, 6.947, 21.938], [2.413, 3.004, 16.228], [0.286, 4.226, 22.13], [9.037, 8.362, 22.423], [0.287, 6.947, 21.937], [0.162, 1.632, 19.718], [7.161, 5.537, 18.189], [9.04, 6.994, 23.9], [2.035, 6.996, 23.893], [7.285, 0.45, 23.515], [2.033, 1.748, 23.885], [5.214, 0.453, 16.872], [5.563, 4.254, 18.585], [9.034, 1.746, 23.89], [3.784, -1.023, 22.126], [9.092, 2.95, 20.259], [5.542, 5.706, 20.034], [5.523, 8.229, 20.268], [0.667, 5.108, 19.138], [3.931, 6.974, 19.649], [1.98, 3.957, 17.994], [3.787, 4.23, 22.122], [3.929, 2.702, 18.274], [5.533, 1.747, 23.881], [2.023, 2.52, 20.083], [2.033, 8.364, 22.419], [5.503, -0.85, 18.424], [2.04, 4.553, 23.938], [5.738, 0.434, 19.988], [7.287, -1.026, 22.131], [8.904, 5.745, 20.041], [8.964, 0.412, 20.239], [7.288, 8.345, 18.247], [2.035, -0.693, 23.941], [9.589, 9.939, 15.029], [0.283, -1.025, 22.132], [3.782, 1.703, 21.927], [5.535, 8.364, 22.419], [3.541, -0.161, 19.006], [5.537, 4.553, 23.938], [1.555, 5.573, 16.714], [7.291, 1.698, 21.929], [7.288, 4.226, 22.126], [9.001, -0.88, 18.724], [3.927, 1.471, 19.898], [3.784, 0.453, 23.511], [3.788, 5.7, 23.517], [9.036, 4.552, 23.943], [9.037, 3.113, 22.415], [9.09, 8.221, 20.238], [0.287, 5.698, 23.521], [5.571, 2.946, 20.234], [5.538, 6.995, 23.89], [4.419, 7.914, 17.944], [3.786, 6.952, 21.934], [5.533, -0.693, 23.939], [0.218, 6.853, 19.875], [8.059, 2.424, 15.923], [0.044, 7.239, 15.322], [1.155, 3.632, 13.718], [6.679, -0.246, 14.649], [0.176, 2.255, 11.58], [5.414, 3.728, 16.366], [3.803, 6.406, 15.634], [7.518, 0.712, 11.325], [3.572, 5.219, 18.568], [0.579, 7.708, 12.373], [0.008, 8.7, 14.098], [0.088, 2.888, 18.117], [7.426, 6.774, 15.87], [2.042, -1.248, 17.155], [2.799, -0.076, 13.551], [9.464, 5.248, 16.782]]}, "run_times": ["melt and quench of 2 cells with the learned potential PET-MAD, 64 runs (160 atoms): 2,483 to 6,581 s each on 4 vCPUs (AMD EPYC, Intel Xeon).", "r²SCAN relaxation, 122 runs (160 atoms): 119 to 1,539 s each on 16 vCPUs (AMD EPYC, Intel Xeon).", "HSE06 single point, 3 runs (160 atoms): 380 to 467 s each on 16 vCPUs (AMD EPYC)."]}